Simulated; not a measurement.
{"formula": "CdZnSe2", "space_group": "R3m", "property": "point defect", "of": {"defect": "Li on Zn's site"}, "method": {"name": "DD-RSH-CAM supercell at one k-point, with the atoms held where r²SCAN+rVV10 left them after a search in PBEsol, and corrected for its size", "program": "VASP 6.6.1, with our DFT code for the band gap and the permittivities, and pydefect 0.10.1 for the correction", "known_error": "Four deep acceptors' levels were 0.4 to 1.2 eV deeper than measured."}, "notes": ["Charges from +1 to −1 were calculated, in a supercell of 48 atoms whose images lie 11.0 Å apart. There, at one mean-value k-point, away from Γ, VASP relaxed nine defect structures with PBEsol, and then, with r²SCAN+rVV10, the best at each charge that the defect held. A relaxation stops, often at its first step in the second functional, once it is predicted to gain under 4 meV more in the first or 8 meV in the second, and that gain is counted. One that runs out of steps may have up to 50 meV left. The size correction (after Kumagai and Oba) uses a static permittivity of 9.6 to 10.0 by axis.", "This Li has no valence electron left to give once the defect's charge is −1, so at +1 the further holes are on the host's atoms. Only the nearest neighbours are listed, so longer bonds may be left out.", "The remaining notes are on the crystal's structure and ground state.", "The gap in r²SCAN+rVV10 is typically 20 to 30% too narrow, by our tests."], "caution": "Some of these results are doubtful; see the notes after them.", "values": {"host_band_gap_eV": 2.26, "stable_charges": [1, -1], "further_charges_may_be_stable": true, "transition_levels": [{"charges": "+1/-1", "above_valence_band_eV": 0.11, "below_conduction_band_eV": 2.14}]}, "structure": {"cell": {"a": 4.135, "c": 20.51}, "sites": [["Cd", "3a", 0, 0, 0], ["Zn", "3a", 0, 0, 0.4974], ["Se", "3a", 0, 0, 0.1282], ["Se", "3a", 0, 0, 0.6161]], "relaxed_in": "r²SCAN+rVV10", "starting_structure": "a calculated one from the Materials Project"}, "ground_state": {"method": "r²SCAN+rVV10", "program": "our DFT code", "energy_above_hull_meV_per_atom": 27, "magnetic_order": "none"}, "notes_on_the_results": {"notes": ["VASP then ran DD-RSH-CAM on three of the defect's structures and on the perfect cell, with the atoms held. Those are the states that were stable in r²SCAN or might become so, and the hybrid hasn't tested any other charge. The valence-band top is the perfect cell's highest level, moved by r²SCAN's step from its k-point to the true top, and the gap of 2.3 eV is DD-RSH-CAM's by our DFT code. DD-RSH-CAM's share of exact exchange falls from 100% at short range to 15% at long range, which is the inverse of the crystal's electronic permittivity, and is half way between at 0.4 Å.", "As the Fermi level rises through the gap, the defect's charge goes from +1 to −1. (+1/−1) lies 0.11 eV above the valence-band top and 2.14 eV below the conduction-band bottom. It takes more than one electron at once, but there the charge 0 lies 0.03 eV higher by a hydrogen-like estimate, so near that a negative U isn't shown.", "Counting from the valence-band top, the study from r²SCAN+rVV10's energies, in HSE06's gap of 1.7 eV, has (0/−1) shallow, about 0.086 eV from the valence-band top by a hydrogen-like model.", "At a charge of −1, it has 4 Se at 2.47 to 2.56 Å, where Zn had 4 Se at 2.43 to 2.50 Å. At a charge of +1, it has 4 Se at 2.43 to 2.62 Å, where Zn had 4 Se at 2.43 to 2.50 Å, and lies 0.6 Å off the site, and one Se atom has moved 0.9 Å off its site, and two Se have formed a bond of 2.45 Å.", "In DD-RSH-CAM some of the charge is in a band at a charge of 0, so that state is left out.", "These further numbers aren't settled. A state at a charge of 0 isn't counted, since some of the charge is in a band. If it is counted, then by DD-RSH-CAM's own states, at +1, 0 and −1, (0/−1) lies 0.32 eV above the valence-band top. The energy of so spread a hole depends on the cell. At its one k-point, the perfect crystal's highest filled level lies 0.16 eV below the valence-band top, and the hole gains up to 0.26 eV by exchange with itself.", "A charge of 0 came out stable in r²SCAN, and here its energy is only an estimate, so the level that skips it may be false.", "The level (+1/−1) lies so near the valence-band top that the charge +1 may not be stable.", "The remaining notes are on the crystal's structure and ground state.", "Another structure of this formula, one built by analogy in space group I-42d, lies 23 meV per atom below the crystal."]}, "run_times": {"this_property": ["Our DFT code, r²SCAN DFPT permittivity and Born charges with their ground state (4 atoms, 256 k-points, 864-point k-mesh for the density and further k-points of its own for the field's response): 67 s on 4 vCPUs (AMD EPYC).", "Our DFT code, RPA@r²SCAN dielectric matrix at one q-point with its ground state (4 atoms, 4 k-points, 909 empty bands, 150 eV screening cutoff): 6 s on 16 vCPUs (Intel Xeon).", "Our DFT code, DD-RSH-CAM single point (4 atoms, 196 k-points): 42 s on 16 vCPUs (Intel Xeon).", "Our DFT code, r²SCAN single point, 2 runs (4 atoms): 5 s (108 k-points) and 7 s (392 k-points) on 4 vCPUs (AMD EPYC).", "Our DFT code, r²SCAN single point with band energies, 2 runs (4 atoms, 108 k-points): 4 s (bands at 3 k-points) and 7 s (bands at 68 k-points) on 4 vCPUs (AMD EPYC).", "Our DFT code, HSE06 single point (4 atoms, 196 k-points): 29 s on 16 vCPUs (Intel Xeon).", "Our DFT code, r²SCAN single point with band energies (4 atoms, 196 k-points, bands at 4 k-points): 8 s on 4 vCPUs (Intel Xeon).", "Our DFT code, r²SCAN DFPT Γ-point phonons, permittivity and Born charges with their ground state (4 atoms, 256 k-points, 864-point k-mesh for the density and further k-points of its own for the field's response): 17 s on 16 vCPUs (AMD EPYC).", "pydefect, finite-size charge corrections, 10 runs: 2 to 3 s each on 4 vCPUs (AMD EPYC), summing to 22 s.", "Its runs, timed or not, include those on the perfect crystal, and the semilocal search for the defect's structures."]}}